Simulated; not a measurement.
{"formula": "PuF5", "space_group": "I4/m", "property": "electric field gradients and quadrupole couplings", "method": {"name": "r²SCAN+rVV10", "program": "dft", "known_error": "In our tests on 74 crystals, none a known magnet or with a U, 83 quadrupole couplings lay typically 10% from the measured ones, but small ones can be far off, and in four salts with nearly degenerate d orbitals Fe's Mössbauer splittings were mostly 1.6 to 3 times too large."}, "notes": ["The gradients are for atoms at rest. Vzz is the tensor's principal value of largest size. A site's number counts its element's sites in the structure's order.", "Spin–orbit coupling is left out, which can move the gradients at and beside Pu. In our tests it moved some heavy elements' by next to nothing, and Bi's in Bi₂Se₃ by over half.", "The gradients are those of the magnetic state, whose order, uneven filling of the orbitals or slight distortion can give a site a gradient or an asymmetry that the structure's symmetry forbids. Where it makes a site's atoms differ, the largest is given.", "The remaining notes are on the crystal's structure and ground state.", "A partly filled 5f shell has several states in r²SCAN, and a calculation can end in one that is up to 0.1 eV per atom above the lowest, with another gap and another ranking of the magnetic orders.", "r²SCAN puts the filled 5f levels of plutonium too high and the empty ones too low, so the real gap may be much wider than r²SCAN's, as it was by 1.5 to 2 eV in our tests of three dioxides.", "r²SCAN+rVV10 can choose the wrong magnetic order, or give one to a crystal that really has none."], "caution": "The crystal's structure or ground state is in some doubt; see the notes after the results.", "values": {"sites": {"Pu": {"Vzz_1e21_V_per_m2": null}, "F1": {"Vzz_1e21_V_per_m2": 10.1, "asymmetry": 0.0, "Vzz_axis": "along c (towards a neighbouring Pu)"}, "F2": {"Vzz_1e21_V_per_m2": 8.64, "asymmetry": 0.4, "Vzz_axis": "at right angles to c (towards a neighbouring Pu)"}}}, "structure": {"cell": {"a": 6.314, "c": 4.419}, "sites": [["Pu", "2a", 0, 0, 0], ["F", "2b", 0, 0, 0.5], ["F", "8h", 0.1104, 0.2974, 0]], "relaxed_in": "r²SCAN+rVV10", "starting_structure": "a calculated one, made by putting other elements into a structure from the Materials Project or the Crystallography Open Database and relaxing it with the learned potential PET-OMat"}, "ground_state": {"method": "r²SCAN+rVV10", "program": "dft", "energy_above_hull_meV_per_atom": 2, "magnetic_order": "antiferromagnetic"}, "notes_on_the_results": {"notes": ["In 10²¹ V/m², Vzz comes out as +23.5 (asymmetry 0.00) at Pu. That isn't given as a value, since the f shell may be partly filled, and this calculation can't be relied on for which of its orbitals are filled.", "By Löwdin's projections, F1's p orbital along the axis of Vzz holds 1.74 electrons, and the two across it 1.88 each on average; F2's p orbital along the axis of Vzz holds 1.70 electrons, and the two across it 1.84 each on average. These counts move charge from anions to cations, so they compare only between sites with like neighbours, and to about 0.03 electron. In our tests an imbalance of under 0.2 electron followed the gradient poorly.", "The remaining notes are on the crystal's structure and ground state.", "The ground state's moments on plutonium are the spins alone, without the orbital moments that spin–orbit coupling brings. The real moments on plutonium, and their order, may be quite different, or they may vanish."]}, "run_times": {"this_property": ["r²SCAN+rVV10 single point with electric field gradients (12 atoms, 324 k-points, spin-polarised): 2.1 min on 16 vCPUs (Intel Xeon).", "r²SCAN+rVV10 single point (12 atoms, 324 k-points, spin-polarised): 2.1 min on 16 vCPUs (Intel Xeon).", "Together these used 68 vCPU-minutes."]}}